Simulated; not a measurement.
{"formula": "BN", "space_group": "P-6m2", "property": "Seebeck coefficient against doping and temperature", "of": {"carriers": "holes"}, "method": {"name": "Boltzmann equation at a constant relaxation time, on r²SCAN's bands with spin–orbit coupling and without rVV10", "program": "The DFT code and BoltzTraP2 26.3.1", "known_error": "In our only tests with gaps over 1 eV in r²SCAN, on three oxides and TiCoSb, whose gaps reach 2.2 eV, it fell short of all 14 measured coefficients, typically by a third."}, "notes": ["BoltzTraP2 interpolated the bands from 436 k-points that symmetry leaves distinct, and misses further points near the edges by about 1 meV.", "Each mass is that of one parabolic band with as many holes and the same conductivity or Seebeck coefficient.", "The values without an axis are for grains of all orientations side by side.", "While one sign of carrier conducts, the coefficient depends on how the relaxation time changes with energy, and not on its length. The second set of values has scattering in proportion to the density of states, which in doped crystals missed measurements by more, nearly always falling short, and sometimes had the wrong sign.", "Doping only moves the Fermi level in the static crystal's bands, which is crude at 10²¹ per cm³. Phonon drag and polarons are left out, and whether the crystal can be so doped or so heated isn't calculated.", "The remaining notes are on the crystal's structure and ground state.", "The gap in r²SCAN+rVV10 is typically 20 to 30% too narrow, by our tests."], "caution": "Some of these results are doubtful; see the notes after them.", "structure": {"cell": {"a": 2.5, "c": 6.508}, "sites": [["B", "1a", 0, 0, 0], ["B", "1d", "1/3", "2/3", 0.5], ["N", "1b", 0, 0, 0.5], ["N", "1e", "2/3", "1/3", 0]], "relaxed_in": "r²SCAN+rVV10", "starting_structure": "a calculated one from the Alexandria database"}, "values": {"net_doping_per_cm3": [1e+18, 1e+19, 1e+20, 1e+21], "seebeck_coefficient_microvolt_per_K": {"300 K": [722, 523, 324, 122], "600 K": [778, 579, 381, 182], "900 K": [815, 617, 418, 220]}, "seebeck_coefficient_with_scattering_by_density_of_states_microvolt_per_K": {"300 K": [731, 533, 335, 126], "600 K": [773, 575, 376, 172], "900 K": [801, 602, 404, 203]}, "seebeck_coefficient_by_axis_microvolt_per_K": {"a": {"300 K": [721, 522, 324, 122], "600 K": [776, 578, 380, 181], "900 K": [814, 615, 417, 219]}, "c": {"300 K": [740, 541, 342, 138], "600 K": [797, 599, 400, 199], "900 K": [835, 636, 438, 238]}}, "conductivity_over_relaxation_time_1e18_per_ohm_m_s": {"300 K": [0.015, 0.15, 1.5, 16], "600 K": [0.016, 0.16, 1.6, 17], "900 K": [0.018, 0.18, 1.8, 18]}, "conductivity_over_relaxation_time_by_axis_1e18_per_ohm_m_s": {"a": {"300 K": [0.021, 0.21, 2.1, 23], "600 K": [0.023, 0.23, 2.3, 24], "900 K": [0.025, 0.25, 2.5, 26]}, "c": {"300 K": [0.0022, 0.022, 0.23, 2.7], "600 K": [0.0029, 0.029, 0.29, 3.2], "900 K": [0.0034, 0.034, 0.34, 3.6]}}, "fermi_level_below_the_valence_band_top_eV": {"300 K": [-0.16, -0.1, -0.04, 0.05], "600 K": [-0.36, -0.24, -0.12, 0.03], "900 K": [-0.57, -0.39, -0.21, 0.0]}, "conductivity_mass_in_electron_masses": {"300 K": [1.9, 1.9, 1.9, 1.8], "600 K": [1.7, 1.7, 1.7, 1.6], "900 K": [1.6, 1.6, 1.6, 1.5]}, "seebeck_mass_in_electron_masses": {"300 K": [5.9, 5.9, 5.7, 4.6], "600 K": [4.5, 4.5, 4.5, 4.1], "900 K": [4.0, 4.0, 4.0, 3.8]}, "highest_power_factor_over_relaxation_time_1e10_W_per_m_K2_s": {"300 K": 26, "600 K": 57, "900 K": 89}, "doping_at_that_power_factor_per_cm3": {"300 K": 6e+20, "600 K": 1e+21, "900 K": 1e+21}, "seebeck_coefficient_at_that_power_factor_microvolt_per_K": {"300 K": 170, "600 K": 182, "900 K": 220}, "gap_of_these_bands_eV": 4.9}, "ground_state": {"method": "r²SCAN+rVV10", "program": "dft", "energy_above_hull_meV_per_atom": 0, "magnetic_order": "none"}, "notes_on_the_results": {"notes": ["The bands have a gap of 4.90 eV, against a gap of 4.90 eV without spin–orbit coupling.", "Within 0.3 eV of their top, the valence bands have maxima at H (2 valleys) and at H (2 valleys, 0.12 eV lower). Valleys with a barrier of under 15 meV between them count as one.", "The highest power factor is sought among the dopings of 10¹⁷ to 10²¹ per cm³ that give the coefficient the carriers' own sign, and leave the Fermi level within 0.5 eV of the gap. At 600 and 900 K it is still rising at one of those limits."]}, "run_times": {"this_property": ["r²SCAN single point, 2 runs (4 atoms): 4 s (324 k-points) and 5 s (1,350 k-points) on 4 vCPUs (AMD EPYC).", "r²SCAN single point with band energies, 2 runs (4 atoms, 324 k-points): 4 s (bands at 35 k-points) and 6 s (bands at 140 k-points) on 4 vCPUs (AMD EPYC).", "r²SCAN+SOC single point with band energies, 3 runs (4 atoms, 324 k-points): from 6 s to 10 s (both of those: bands at 184 k-points) on 4 vCPUs (Intel Xeon), summing to 24 s.", "BoltzTraP2, band interpolation and Boltzmann transport (4 atoms, 8 bands, 436 irreducible k-points): 29 s on 4 vCPUs (Intel Xeon).", "BoltzTraP2, band interpolation and search for valleys (4 atoms, 8 bands, 436 irreducible k-points): 16 s on 4 vCPUs (Intel Xeon).", "Together these used 5.9 vCPU-minutes."]}}